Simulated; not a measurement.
{"material": "amorphous In₁₁Te₈₉", "family": "selector and phase-change alloys", "design": {"base": "Te", "second": "In", "second_percent": 11, "third": null, "third_percent": 0, "fourth": null, "fourth_percent": 0}, "nominal_atomic_percent": {"In": 11.0, "Te": 89.0}, "method": "One cell of this glass, which learned potentials quenched from the melt and DFT then relaxed. One cell's values scatter about the glass's. The melts were cooled under a load, which was chosen to bring six trial glasses near their measured densities. So fast a quench leaves more disorder than a real glass has, and the composition may really crystallise or unmix. VASP then calculated the cells in r²SCAN+rVV10 at one k-point, without spin. A cell counts as relaxed if no force is over 0.15 eV/Å. A learned potential proposes how the ions follow a strain or a field, and directions in which it slides are pinned. That can leave one cell's modulus a fifth too high. The moduli are Voigt's averages, an upper bound. Neighbours are counted within 0.4 Å of the sum of their covalent radii but not across four-membered rings, and their means are over the atoms. The mean bond length averages each kind of bond's median. The formation energy is from the elements' crystals and molecules, whose runs had their own cutoff and k-meshes, with no correction. The electrons' responses are plain r²SCAN's. The spectrum is of independent electrons on a finer mesh, with the empty bands raised by HSE06's shift. Tauc's line is fitted where α is 100,000 to 400,000 per cm. The index is at 1550 nm, from that spectrum alone. The index leaves out the defects' absorption, below the Tauc gap or under 0.25 eV in r²SCAN. A nearly gapless cell's index can be a fifth from the others'.", "check_against_measurements": {"summary": "Against measurements on chalcogenide films and glasses, this method's mean error, and its root-mean-square error in a change, were: density 3% low and 4% (32 cases, and 1 with no value); Young's modulus 14% low and 20% (32 cases); index 7% high and 11% (18 cases); dielectric constant κ 4% high and 24% (8 cases, and 2 with no value); Tauc gap 22% low and 29% (27 cases). Over amorphous materials of all sorts, they were 1% high and 2% for 50 bond lengths, and 1% high and 13% for 53 coordination numbers. Between like materials the Tauc gap did no better than predicting no change. There were too few cases to judge dielectric constant κ. No formation energy or thermal conductivity was compared.", "properties": {"density": {"bar": "met", "least_change_taken_as_resolved": "10%"}, "Young's modulus": {"bar": "missed, with an error in a change of 20%, against a bar of 13% and 44% for predicting no change", "least_change_taken_as_resolved": "22%"}, "refractive index": {"bar": "missed, with an error in a change of 11%, against a bar of 3.5% and 22% for predicting no change", "least_change_taken_as_resolved": "13%"}, "mean bond length": {"bar": "missed, with an error in a change of 2.7% among films, against a bar of 2% and 22% for predicting no change", "least_change_taken_as_resolved": "4%"}, "mean coordination number": {"bar": "missed, with an error in a change of 13% (15% among films), against a bar of 10% and 69% for predicting no change", "least_change_taken_as_resolved": "17%"}}, "failed": {"Tauc gap, between like materials": "an error in a change of 29%, against a bar of 9% and 24% for predicting no change"}}, "atoms_in_the_cell": {"In": 12, "Te": 91}, "density_g_per_cm3": 5.683, "youngs_modulus_gpa": 20.826, "mean_coordination": 2.583, "mean_bond_length_angstrom": 2.866, "formation_energy_ev_per_atom": 0.001, "bulk_modulus_gpa": 17.331, "shear_modulus_gpa": 8.012, "failures": [], "structure_from_the_learned_potential": {"cubic_cell_side_angstrom": 15.4, "positions_angstrom": {"In": [[1.557, 9.458, 12.386], [8.798, 9.57, 14.863], [2.12, 4.849, 1.362], [1.442, 12.975, 4.159], [1.147, 9.928, 6.802], [11.948, 8.057, 13.952], [3.479, 12.489, 11.909], [6.59, 3.199, 5.56], [10.78, 11.13, 11.277], [12.307, 2.497, 5.565], [4.23, 4.677, 12.923], [13.123, 5.942, 5.675]], "Te": [[10.937, 0.428, 14.913], [11.379, 9.933, 0.542], [3.414, 10.706, 14.215], [9.311, 7.251, 13.317], [7.988, 7.097, 5.08], [2.78, 1.272, 5.672], [6.051, 6.388, 0.863], [3.92, 4.056, 5.018], [14.564, 10.83, 13.131], [11.301, 9.056, 4.92], [10.56, 6.714, 9.137], [8.927, 8.603, 10.513], [1.348, 7.207, 7.41], [7.034, 12.096, 5.436], [9.682, 3.877, 0.017], [2.413, 5.315, 10.817], [11.298, 13.033, 14.629], [7.721, 14.846, 0.666], [1.994, 8.94, 2.484], [4.614, 5.122, 8.048], [15.138, 10.724, 4.405], [5.309, 7.219, 4.348], [0.722, 14.192, 8.387], [7.333, 5.011, 7.561], [12.375, 13.42, 11.992], [2.939, 10.408, 10.082], [10.833, 0.598, 10.857], [13.262, 0.626, 9.482], [8.617, 11.859, 13.098], [9.126, 8.911, 3.199], [9.035, 5.106, 2.438], [13.208, 7.633, 3.512], [1.244, 14.268, 11.782], [5.591, 14.346, 12.27], [14.035, 6.938, 8.243], [4.489, 7.921, 6.913], [3.484, 0.715, 2.41], [7.711, 2.118, 12.42], [10.031, 14.875, 4.204], [1.333, 6.502, 3.496], [12.214, 0.015, 6.981], [9.187, 0.448, 7.123], [1.272, 12.244, 0.015], [11.739, 1.539, 3.013], [8.222, 2.626, 3.416], [5.726, 11.891, 7.888], [5.617, 8.696, 12.914], [6.65, 4.809, 11.606], [10.446, 4.737, 11.046], [6.276, 0.707, 6.934], [3.764, 0.576, 10.318], [14.815, 14.91, 3.843], [3.586, 2.343, 14.249], [13.139, 4.05, 14.745], [13.698, 0.499, 15.209], [5.305, 13.98, 4.287], [14.883, 3.686, 5.74], [15.26, 9.548, 0.696], [1.84, 14.843, 14.462], [3.7, 10.567, 5.909], [12.88, 10.679, 7.706], [10.037, 12.079, 8.605], [4.445, 3.385, 2.271], [13.836, 13.7, 1.521], [6.536, 9.132, 1.113], [3.515, 6.648, 14.911], [7.609, 13.302, 9.539], [5.974, 1.978, 9.432], [10.691, 4.679, 6.202], [0.64, 3.154, 11.542], [13.27, 4.347, 11.513], [14.067, 4.131, 8.683], [0.862, 3.178, 14.39], [9.685, 2.523, 9.116], [3.577, 12.72, 2.382], [0.743, 6.771, 12.797], [5.15, 14.65, 15.042], [10.55, 12.75, 2.398], [14.271, 6.916, 15.203], [5.084, 7.217, 10.577], [7.269, 2.5, 15.11], [13.468, 12.624, 5.665], [12.927, 9.17, 11.501], [2.9, 13.799, 6.461], [13.561, 3.923, 2.169], [8.973, 9.675, 7.743], [1.821, 1.673, 8.358], [0.579, 2.519, 2.225], [15.359, 11.253, 8.993], [6.675, 10.839, 11.268], [7.858, 12.258, 1.939]]}}, "structure_relaxed_by_dft": {"cubic_cell_side_angstrom": 15.599, "positions_angstrom": {"In": [[1.589, 9.599, 12.53], [8.912, 9.631, 15.004], [2.209, 4.854, 1.348], [1.424, 13.183, 4.233], [1.135, 10.008, 6.816], [12.141, 8.182, 14.091], [3.53, 12.688, 12.139], [6.665, 3.197, 5.759], [10.859, 11.231, 11.388], [12.456, 2.653, 5.405], [4.262, 4.622, 13.116], [13.379, 6.034, 5.857]], "Te": [[11.128, 0.387, 14.947], [11.485, 10.02, 0.507], [3.407, 10.847, 14.409], [9.488, 7.362, 13.376], [8.045, 7.303, 5.312], [2.837, 1.33, 5.979], [6.124, 6.481, 0.782], [4.012, 4.164, 5.278], [14.778, 11.02, 13.246], [11.427, 9.08, 5.125], [10.699, 6.963, 9.159], [9.035, 8.787, 10.605], [1.341, 7.306, 7.552], [6.989, 12.443, 5.514], [9.61, 4.065, 0.258], [2.462, 5.323, 10.979], [11.562, 13.245, 14.642], [7.914, 14.646, 0.911], [1.923, 8.89, 2.555], [4.625, 5.175, 8.108], [15.333, 10.888, 4.437], [5.383, 7.362, 4.538], [0.747, 14.145, 8.592], [7.361, 5.104, 7.716], [12.459, 13.602, 11.936], [3.045, 10.585, 10.281], [11.041, 0.548, 10.604], [13.443, 0.85, 9.271], [8.728, 12.007, 13.3], [9.29, 8.981, 3.35], [8.972, 5.102, 2.753], [13.423, 7.762, 3.702], [1.274, 14.448, 12.122], [5.662, 14.526, 12.578], [14.222, 7.014, 8.425], [4.451, 8.082, 7.006], [3.08, 1.057, 2.47], [7.683, 2.088, 12.715], [10.597, 15.081, 3.968], [1.163, 6.436, 3.449], [12.326, 0.108, 6.725], [9.179, 0.4, 7.036], [1.283, 12.317, 0.094], [11.987, 1.892, 2.718], [8.546, 2.563, 3.799], [5.751, 12.128, 8.016], [5.738, 8.811, 13.068], [6.703, 4.811, 11.823], [10.53, 4.835, 10.895], [6.306, 0.697, 7.142], [3.811, 0.649, 10.466], [14.943, 15.122, 3.858], [3.605, 2.271, 14.448], [13.256, 3.62, 14.792], [13.836, 0.703, 15.403], [5.237, 14.263, 4.322], [15.067, 3.722, 5.777], [15.486, 9.56, 0.586], [1.945, 14.907, 14.769], [3.703, 10.79, 6.087], [13.108, 10.981, 7.861], [10.081, 12.317, 8.73], [4.527, 3.417, 2.429], [14.105, 13.87, 1.537], [6.686, 9.174, 1.15], [3.579, 6.677, 15.062], [7.671, 13.519, 9.684], [6.056, 2.035, 9.633], [10.825, 4.831, 6.149], [0.598, 3.242, 11.661], [13.27, 4.415, 11.528], [14.002, 4.08, 8.784], [0.948, 3.188, 14.518], [9.731, 2.499, 8.955], [3.575, 12.881, 2.475], [0.839, 6.876, 12.891], [5.391, 14.617, 15.386], [11.086, 12.895, 2.301], [14.54, 7.065, 15.322], [5.224, 7.282, 10.804], [7.531, 2.261, 15.443], [13.674, 12.802, 5.775], [13.166, 9.342, 11.667], [2.821, 13.944, 6.609], [13.575, 4.228, 1.858], [9.06, 9.924, 7.854], [1.937, 1.831, 8.583], [0.571, 2.546, 2.258], [0.085, 11.393, 9.107], [6.774, 10.993, 11.462], [8.266, 12.16, 2.287]]}}, "run_times": ["melt and quench on a learned NEP in LAMMPS, and an anneal on PET-MAD-S 1.6, 6 runs (97 to 104 atoms): 991 to 1,541 s each on 4 vCPUs (AMD EPYC, Intel Xeon).", "r²SCAN+rVV10 relaxation in VASP, 6 runs (97 to 104 atoms): 1,132 to 2,951 s each on 16 vCPUs (AMD EPYC, Intel Xeon).", "r²SCAN response to a field in VASP (104 atoms): 4,052 s on 16 vCPUs (AMD EPYC).", "r²SCAN+rVV10 elastic constants in VASP, 6 runs (97 to 104 atoms): 820 to 1,679 s each on 16 vCPUs (AMD EPYC, Intel Xeon).", "HSE06 levels in VASP, 4 runs (97 to 104 atoms): 203 to 290 s each on 16 vCPUs (AMD EPYC).", "r²SCAN optical spectrum in VASP, 4 runs (97 to 104 atoms): 602 to 1,760 s each on 16 vCPUs (AMD EPYC).", "r²SCAN response to a field in VASP, with no result, 3 runs: 102 to 161 s each on 16 vCPUs (AMD EPYC, Intel Xeon)."]}